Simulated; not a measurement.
{"formula": "MgFe(SeO4)2", "space_group": "I-4m2", "property": "infrared spectrum", "method": {"name": "r²SCAN+U (U = 2.5 eV on Fe), from the harmonic vibrations at Γ and the Born charges, with those charges from Berry phases, and with the electronic permittivity in HSE06", "program": "dft", "known_error": "In our tests of r²SCAN on 200 measured infrared and Raman lines of 41 crystals, half of the frequencies were within 1.6% and nine in ten within 7%, soft ones worst, but no intensity was compared with a measurement; none of those tests was on a magnet."}, "notes": ["In our tests HSE06's electronic permittivity was 5% below the measured one in MnO, and 7 to 25% below PBEsol+U's in four oxides.", "By symmetry, the optical modes are 4A1 + 2B1, seen in Raman spectra alone; 7B2 + 9E, seen in both Raman and infrared spectra; and 2A2, seen in neither.", "Only a few kinds of bond are examined in naming a mode's motion, so it may also stretch others.", "The magnetic order has less symmetry than the atoms, and the modes are averaged over its domains, so any splitting that it causes is left out.", "The lines are at their harmonic, transverse frequencies. Stability away from Γ wasn't calculated. Intensities are areas, averaged over directions and for a mole of the formula as it's written. A relative one has the largest as 100, and is null where symmetry forbids the line. Brackets give the direction of the field that is absorbed. Only the main shares of the kinetic energy are given.", "The remaining notes are on the crystal's structure and ground state.", "In our tests on oxides, the gap in r²SCAN with a U missed measured ones by 0.5 eV on average, and was about as often too wide as too narrow.", "r²SCAN+U can choose the wrong magnetic order, or give one to a crystal that really has none."], "values": {"infrared_active_lines": 16, "strongest_line_cm-1": 839, "its_intensity_km_per_mol": 2321, "total_intensity_km_per_mol": 5866, "highest_polar_longitudinal_frequency_cm-1": 965, "lines": [{"frequency_cm-1": 62, "symmetry": "A2", "relative_intensity": null, "raman_active": false, "kinetic_energy": "O 100%", "motion": "turns SeO₄ groups"}, {"frequency_cm-1": 70, "symmetry": "E (⊥ c)", "relative_intensity": 0, "raman_active": true, "kinetic_energy": "O 78%", "motion": "turns SeO₄ groups"}, {"frequency_cm-1": 131, "symmetry": "E (⊥ c)", "relative_intensity": 0, "raman_active": true, "kinetic_energy": "Se 49%, O 34%", "motion": "shifts SeO₄ groups"}, {"frequency_cm-1": 151, "symmetry": "B2 (∥ c)", "relative_intensity": 1, "raman_active": true, "kinetic_energy": "Fe 53%, Se 21%, Mg 17%"}, {"frequency_cm-1": 180, "symmetry": "E (⊥ c)", "relative_intensity": 35, "raman_active": true, "kinetic_energy": "Mg 41%, Fe 34%", "motion": "stretches Mg–O and Fe–O"}, {"frequency_cm-1": 198, "symmetry": "B2 (∥ c)", "relative_intensity": 45, "raman_active": true, "kinetic_energy": "Mg 56%, O 24%, Fe 17%", "motion": "stretches Mg–O"}, {"frequency_cm-1": 200, "symmetry": "A2", "relative_intensity": null, "raman_active": false, "kinetic_energy": "O 100%", "motion": "turns SeO₄ groups"}, {"frequency_cm-1": 219, "symmetry": "E (⊥ c)", "relative_intensity": 2, "raman_active": true, "kinetic_energy": "Mg 42%, O 25%, Fe 22%", "motion": "stretches Mg–O"}, {"frequency_cm-1": 226, "symmetry": "B1", "relative_intensity": null, "raman_active": true, "kinetic_energy": "O 100%", "motion": "bends SeO₄ groups"}, {"frequency_cm-1": 231, "symmetry": "B2 (∥ c)", "relative_intensity": 0, "raman_active": true, "kinetic_energy": "Se 40%, O 34%", "motion": "shifts SeO₄ groups"}, {"frequency_cm-1": 263, "symmetry": "E (⊥ c)", "relative_intensity": 0, "raman_active": true, "kinetic_energy": "O 98%", "motion": "turns SeO₄ groups"}, {"frequency_cm-1": 323, "symmetry": "E (⊥ c)", "relative_intensity": 18, "raman_active": true, "kinetic_energy": "O 74%, Se 25%", "motion": "bends SeO₄ groups"}, {"frequency_cm-1": 334, "symmetry": "B1", "relative_intensity": null, "raman_active": true, "kinetic_energy": "O 100%", "motion": "bends SeO₄ groups"}, {"frequency_cm-1": 382, "symmetry": "A1", "relative_intensity": null, "raman_active": true, "kinetic_energy": "O 100%", "motion": "bends SeO₄ groups"}, {"frequency_cm-1": 415, "symmetry": "E (⊥ c)", "relative_intensity": 0, "raman_active": true, "kinetic_energy": "O 83%", "motion": "bends SeO₄ groups"}, {"frequency_cm-1": 448, "symmetry": "A1", "relative_intensity": null, "raman_active": true, "kinetic_energy": "O 100%", "motion": "bends SeO₄ groups"}, {"frequency_cm-1": 463, "symmetry": "B2 (∥ c)", "relative_intensity": 9, "raman_active": true, "kinetic_energy": "O 61%, Se 32%", "motion": "bends SeO₄ groups"}, {"frequency_cm-1": 511, "symmetry": "B2 (∥ c)", "relative_intensity": 0, "raman_active": true, "kinetic_energy": "O 77%, Se 21%", "motion": "bends SeO₄ groups"}, {"frequency_cm-1": 839, "symmetry": "E (⊥ c)", "relative_intensity": 100, "raman_active": true, "kinetic_energy": "O 79%, Se 21%", "motion": "stretches Se–O antisymmetrically"}, {"frequency_cm-1": 865, "symmetry": "A1", "relative_intensity": null, "raman_active": true, "kinetic_energy": "O 100%", "motion": "stretches Se–O symmetrically"}, {"frequency_cm-1": 879, "symmetry": "A1", "relative_intensity": null, "raman_active": true, "kinetic_energy": "O 100%", "motion": "stretches Se–O symmetrically"}, {"frequency_cm-1": 880, "symmetry": "E (⊥ c)", "relative_intensity": 0, "raman_active": true, "kinetic_energy": "O 81%, Se 19%", "motion": "stretches Se–O antisymmetrically"}, {"frequency_cm-1": 899, "symmetry": "B2 (∥ c)", "relative_intensity": 25, "raman_active": true, "kinetic_energy": "O 80%, Se 20%", "motion": "stretches Se–O antisymmetrically"}, {"frequency_cm-1": 905, "symmetry": "B2 (∥ c)", "relative_intensity": 15, "raman_active": true, "kinetic_energy": "O 81%, Se 19%", "motion": "stretches Se–O antisymmetrically"}]}, "structure": {"cell": {"a": 6.816, "c": 6.03}, "sites": [["Mg", "2a", 0, 0, 0], ["Fe", "2c", 0, 0.5, 0.25], ["Se", "2b", 0, 0, 0.5], ["Se", "2d", 0, 0.5, 0.75], ["O", "8i", 0.1837, 0, 0.677], ["O", "8i", 0.3149, 0, 0.0749]], "relaxed_in": "r²SCAN+U (U = 2.5 eV on Fe)", "starting_structure": "a calculated one from the Alexandria database"}, "ground_state": {"method": "r²SCAN+U", "program": "dft", "energy_above_hull_meV_per_atom": 132, "magnetic_order": "antiferromagnetic"}, "notes_on_the_results": {"notes": ["The Born charges, as means over directions and each element's atoms, are 2.56 for Mg, 2.70 for Fe, 3.41 for Se and −1.51 for O. A line's dipole needn't follow from the mean Born charges, since their principal values run from −2.36 to −0.90 for O."]}, "run_times": {"this_property": ["r²SCAN+U finite-difference Γ-point phonons with their ground state (24 atoms, 48 k-points, spin-polarised): 16 min on 16 vCPUs (Intel Xeon).", "r²SCAN+U single point with Berry-phase polarisation, 21 runs (24 atoms, 75 k-points, spin-polarised): 21 to 47 s each on 16 vCPUs, summing to 12 min.", "HSE06 single point (24 atoms, 18 k-points, spin-polarised): 3.3 min on 16 vCPUs (Intel Xeon).", "HSE06 DFPT permittivity and Born charges with their ground state (24 atoms, 18 k-points, further k-points of its own for the field's response, spin-polarised): 4.3 min on 32 vCPUs (Intel Xeon).", "Together these used 11 vCPU-hours."]}}